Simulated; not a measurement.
{"formula": "YPtIn4", "space_group": "Cmcm", "property": "optical response and colour of a metal", "method": {"name": "r²SCAN", "program": "dft", "known_error": "In our tests on 21 metals, its reflectance near 633 nm missed the measured one by 4 percentage points in the median, but by 19 to 28 in copper, TiN and AuAl₂, and in an earlier test by 38 in VN."}, "notes": ["The spectrum is that of independent particles, without local fields or spin–orbit coupling. The free electrons' damping isn't calculated, but taken as 0.1 eV. The transitions between bands are smeared by 0.1 eV, and their lifetimes, which would smooth peaks and dips, are left out.", "A reflectance is a flat surface's at normal incidence, and the colour is that of its mirror reflection in daylight. They and ε are means over polarisations. The film is free-standing and has that mean ε, and the sunlight is AM1.5G. The sphere is far smaller than the wavelength, and a value for a range is a mean over photon energy.", "The lowest plasmon is taken as the first energy at which ε₁ rises through zero with an ε₂ under 2, or under 5 if that zero is sharp. The strongest peak of energy loss can lie far higher. Over 8 eV ε₁ often grazes zero, so the plasmon can be many eV wide, and another zero could have counted. Its energy hasn't been tested against measurement."], "values": {"unscreened_plasma_energy_of_free_electrons_eV": 4.21, "least_unscreened_plasma_energy_over_polarisations_eV": 3.16, "polarisation_of_plasmon_and_onset": "along a", "lowest_plasmon_eV": 12.15, "interband_onset_eV": null, "reflectance_percent": {"450 nm": 61, "550 nm": 63, "633 nm": 62, "650 nm": 62}, "permittivity_at_633_nm": {"ε1": -4.4, "ε2": 29}, "interband_ε2": {"0.5 eV": 65, "0.75 eV": 47, "1 eV": 36, "1.25 eV": 34, "1.5 eV": 36, "2 eV": 28, "3 eV": 16, "5 eV": 6.3}, "plasmonic_quality_−ε1/ε2_at_633_nm": 0.15, "colour_CIELAB": {"L*": 83, "a*": -1, "b*": 1, "C*": 2}, "sunlight_absorbed_by_an_opaque_piece_percent": 36, "daylight_through_a_10_nm_film_percent": 16, "width_of_hyperbolic_range_eV": 0.0, "absorption_of_a_small_sphere_in_water_um2_per_um3": {"400 to 700 nm": 12, "700 to 1350 nm": 4.0}, "mean_interband_ε2_from_800_to_2500_nm": 41}, "structure": {"cell": {"a": 4.406, "b": 16.37, "c": 7.666}, "sites": [["Y", "4c", 0, 0.3713, 0.25], ["Pt", "4c", 0, 0.73, 0.25], ["In", "4a", 0, 0, 0], ["In", "4c", 0, 0.5633, 0.25], ["In", "8f", 0, 0.1813, 0.05]], "relaxed_in": "r²SCAN", "starting_structure": "a calculated one from the Alexandria database"}, "ground_state": {"method": "r²SCAN", "program": "dft", "energy_above_hull_meV_per_atom": 39, "magnetic_order": "none"}, "notes_on_the_results": {"notes": ["The free electrons' plasma energy is 4.21 eV (5.1 along a, 3.2 along b and 4.1 along c). The plasmon is given for light polarised along a, where the crystal conducts best. With the transitions between bands, the lowest plasmon lies at 12.15 eV, where that polarisation's ε₁ rises through zero and ε₂, with the free electrons' part, is 0.56.", "For light polarised along a, the ε₂ of the transitions between bands is already over 1 at 0.3 eV, the lowest energy that is looked at, so no onset is given. A clear window, in which it stays under 1 just above the plasmon, is looked for only where the plasmon lies under 5 eV.", "At 633 nm, by axis, ε is −3.6 + 20i along a, 1.8 + 37i along b and −11 + 30i along c. Depending on the polarisation, it reflects 57% along a, 62% along b and 67% along c, a contrast of 10 points.", "The absorption of a small sphere of it in water has no strong, clear peak between 0.5 and 5 eV, but rises to 86 μm² per μm³ by 5 eV. The sphere's plasmon needs ε₁ near −3.5 and a small ε₂.", "From 0.59 eV to 2.06 eV, ε₁ is negative for one polarisation and positive for another. But to count as hyperbolic it has to be larger in size than ε₂ in both, and no such range is 0.05 eV wide. Within that stretch it comes nearest at 1.05 eV, where ε is −13 + 32i along a, 15 + 38i along b and −11 + 39i along c."]}, "run_times": {"this_property": ["r²SCAN single point with independent-particle optics (12 atoms, 240 k-points, 120-point k-mesh for the optics, 180 bands, k·p interpolation between the k-points): 2.8 min on 4 vCPUs (AMD EPYC)."]}}